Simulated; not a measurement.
{"formula": "Ge4As2Te7", "space_group": "R-3m", "property": "Raman spectrum", "method": {"name": "harmonic modes at Γ, from force constants by displacements in r²SCAN+rVV10, and Raman tensors by perturbation theory in r²SCAN, with Placzek's formula for a powder's areas at 532 nm and 300 K, off resonance", "program": "The DFT code, with our own scripts for the modes, their symmetries and their areas", "known_error": "In our tests on 40 insulators, half of 110 measured Raman lines were met within 1.4%, and nine in ten within 7%; none of those crystals had an imaginary mode at Γ."}, "notes": ["Those differ slightly, which adds to the error of any difference between the runs, and can by itself fail a check.", "Strongest means of largest area. Widths aren't calculated, and a narrow line may stand taller.", "A mode whose frequency is imaginary or zero has no Raman strength.", "Only a few kinds of bond are examined in naming a mode's motion, so it may also stretch others.", "A negative frequency is an imaginary one.", "The values leave out spin–orbit coupling.", "The remaining notes are on the crystal's structure and ground state.", "With spin–orbit coupling a gap in r²SCAN+rVV10 is usually too narrow, so it needn't be nearer the real one than the gap without."], "caution": "Some of these results are doubtful; see the notes after them.", "structure": {"cell": {"a": 4.141, "c": 71.052}, "sites": [["Ge", "6c", 0, 0, 0.0737], ["Ge", "6c", 0, 0, 0.3088], ["As", "6c", 0, 0, 0.4569], ["Te", "3a", 0, 0, 0], ["Te", "6c", 0, 0, 0.145], ["Te", "6c", 0, 0, 0.2358], ["Te", "6c", 0, 0, 0.3822]], "relaxed_in": "r²SCAN+rVV10", "starting_structure": "a calculated one from the Materials Project"}, "values": {"lines_allowed_by_symmetry": 12, "strongest_line_cm-1": null, "strongest_line_percent_of_area": null, "strongest_line_efficiency_1e-9_per_cm_per_sr": null, "total_efficiency_1e-9_per_cm_per_sr": null, "lines": [{"frequency_cm-1": -12, "symmetry": "Eg", "area_percent_of_strongest": null, "kinetic_energy_and_motion": "As 48%, Ge 31%, Te 22%"}, {"frequency_cm-1": 35, "symmetry": "A1g", "area_percent_of_strongest": null, "kinetic_energy_and_motion": "Te 69%, As 18%"}, {"frequency_cm-1": 59, "symmetry": "Eg", "area_percent_of_strongest": null, "kinetic_energy_and_motion": "Te 82%; stretches As–Te"}, {"frequency_cm-1": 59, "symmetry": "Eg", "area_percent_of_strongest": null, "kinetic_energy_and_motion": "Ge 46%, Te 45%"}, {"frequency_cm-1": 79, "symmetry": "A1g", "area_percent_of_strongest": null, "kinetic_energy_and_motion": "Te 74%, Ge 18%"}, {"frequency_cm-1": 93, "symmetry": "Eg", "area_percent_of_strongest": null, "kinetic_energy_and_motion": "Ge 52%, Te 46%"}, {"frequency_cm-1": 115, "symmetry": "A1g", "area_percent_of_strongest": null, "kinetic_energy_and_motion": "Te 92%"}, {"frequency_cm-1": 117, "symmetry": "Eg", "area_percent_of_strongest": null, "kinetic_energy_and_motion": "Te 56%, Ge 37%"}, {"frequency_cm-1": 122, "symmetry": "Eg", "area_percent_of_strongest": null, "kinetic_energy_and_motion": "Te 48%, Ge 30%, As 21%; stretches As–Te"}, {"frequency_cm-1": 157, "symmetry": "A1g", "area_percent_of_strongest": null, "kinetic_energy_and_motion": "Ge 68%, Te 30%"}, {"frequency_cm-1": 169, "symmetry": "A1g", "area_percent_of_strongest": null, "kinetic_energy_and_motion": "Ge 90%"}, {"frequency_cm-1": 190, "symmetry": "A1g", "area_percent_of_strongest": null, "kinetic_energy_and_motion": "As 72%, Te 25%; stretches As–Te"}], "optical_modes_by_where_symmetry_allows_them": {"Raman": "6A1g + 6Eg", "infrared": "6A2u + 6Eu"}, "mean_electronic_permittivity": null}, "ground_state": {"method": "r²SCAN+rVV10", "program": "dft", "energy_above_hull_meV_per_atom": 38, "magnetic_order": "none"}, "notes_on_the_results": {"notes": ["In r²SCAN+rVV10 the crystal has almost no gap, so any laser would be in resonance.", "In r²SCAN+rVV10 the least direct gap is only 0.21 eV, under our limit of 0.7 eV, below which a response of third order depends strongly on the gap, and may not be converged. So the lines' areas, the permittivity and any longitudinal frequency are unsettled, and nothing that rests on them counts as a value.", "Its lines under 50 cm⁻¹ aren't counted among the strongest, in the shares or in the efficiencies. They lie close to the laser's own line, and their areas go nearly as the inverse square of an unsure frequency. As calculated, and in percent of the strongest line above 50 cm⁻¹, the area is 44 at 35 cm⁻¹.", "By the unsettled areas, the line of largest area above 50 cm⁻¹, at 122 cm⁻¹ and of symmetry Eg, has an efficiency of 11721619 × 10⁻⁹ per cm and steradian, and 35% of the area of all the lines above 50 cm⁻¹. Together, they have 33966837 × 10⁻⁹ per cm and steradian.", "For the three strongest lines above 50 cm⁻¹ by the unsettled areas, the sites with at least 15% of the kinetic energy are: Te2 (31%), Ge1 (28%), As (21%) and Te3 (16%) in the Eg line at 122 cm⁻¹; Te3 (34%), Te4 (32%) and Te2 (16%) in the Eg line at 59 cm⁻¹; Ge1 (58%) and Te4 (19%) in the A1g line at 157 cm⁻¹. An element's sites are numbered in the structure's order.", "With a least direct gap of only 0.21 eV in r²SCAN+rVV10, the Raman strengths are rough, and in our test a gap of 1.2 eV gave ZnO the wrong strongest line. They grow fast as a gap narrows, so any error in the gap shows in them, and a laser of 2.33 eV that is near the real gap, or above it, gives other strengths, by resonance.", "An imaginary frequency means that in r²SCAN+rVV10 the crystal would distort along that vibration. Moving the atoms along the vibration at 91i cm⁻¹ would lower the space group to Cm or C2, or further, depending on how its components are combined.", "An imaginary mode, Eu at 91i cm⁻¹, isn't Raman-active, and so isn't among the lines.", "Its harmonic spectrum, by frozen waves, has a mode of 86i cm⁻¹ at Γ, so the crystal may distort at 0 K, and all of this is for the undistorted structure.", "The remaining notes are on the crystal's structure and ground state.", "In r²SCAN+rVV10, a gap as narrow as this crystal's is often half the real one, or less."]}, "run_times": {"this_property": ["r²SCAN+rVV10 finite-difference Γ-point phonons with their ground state (13 atoms, 169 k-points): 8 s on one H100 GPU.", "r²SCAN DFPT Raman tensors and χ⁽²⁾ with their ground state (13 atoms, 49 k-points, 140-point k-mesh for the field's response in a reduced basis): 62 min on 16 vCPUs (AMD EPYC).", "r²SCAN DFPT Raman tensors and χ⁽²⁾ with their ground state (13 atoms, 100 k-points, 1,600-point k-mesh for the density and further k-points of its own for the field's response): 2.9 h on 16 vCPUs (AMD EPYC).", "Together these used 62 vCPU-hours and 8 s of an H100."]}}